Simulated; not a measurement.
{"formula": "Ba2AgAs", "space_group": "R-3m", "property": "spin–orbit splittings at the band edges", "method": {"name": "r²SCAN with spin–orbit coupling", "program": "dft", "known_error": "In our tests on 11 semiconductors with no atom heavier than tellurium, r²SCAN's split-off energies were typically 5% under the measured ones (in Carrier and Wei, arXiv:cond-mat/0403409), while its gaps are usually too narrow, and its spin splittings have had only one test against measurement (Sakano et al., arXiv:1205.3005)."}, "notes": ["The bands, and so the gap, were made self-consistent with spin–orbit coupling, with no atom moved.", "The crystal has an inversion, which with time reversal keeps every level twofold, so no band's spins are split.", "Coordinates of k are in the reciprocal axes of the conventional cell."], "caution": "The crystal's structure or ground state is in some doubt; see the notes after the results.", "values": {"r²SCAN_gap_without_the_coupling_eV": 0.85, "r²SCAN_gap_with_the_coupling_eV": 0.84, "valence_top_at": "near k = (0.21, 0.22, 1.44)", "conduction_bottom_at": "zone-boundary point k = (0.5, 0, 0.5)", "valence_spin_splitting_meV": 0, "valence_spin_splitting_coefficient_α_eV_Å": 0, "conduction_spin_splitting_meV": 0, "conduction_spin_splitting_coefficient_α_eV_Å": 0}, "structure": {"cell": {"a": 4.793, "c": 23.516}, "sites": [["Ba", "6c", 0, 0, 0.2391], ["Ag", "3a", 0, 0, 0], ["As", "3b", 0, 0, 0.5]], "relaxed_in": "r²SCAN+rVV10", "starting_structure": "a calculated one from the Alexandria database"}, "ground_state": {"method": "r²SCAN+rVV10", "program": "dft", "energy_above_hull_meV_per_atom": 148, "magnetic_order": "none"}, "notes_on_the_results": {"notes": ["Without the coupling, neither edge is a threefold level that lies clear of the other bands, so no split-off energy is given.", "The remaining notes are on the crystal's structure and ground state.", "Another structure of this formula, one built by analogy with a form of Ba₂AuAs, in space group Fm-3m, lies 70 meV per atom below the crystal.", "At its size, the gap in r²SCAN+rVV10 is typically 20 to 40% too narrow, by our tests, and can be under half the real one."]}, "run_times": {"this_property": ["r²SCAN single point, 2 runs (4 atoms): 5 s (64 k-points) and 6 s (256 k-points) on 4 vCPUs (AMD EPYC).", "r²SCAN single point with band energies, 3 runs (4 atoms, 196 k-points): from 7 s (bands at 13 k-points) to 10 s (bands at 98 k-points) on 4 vCPUs (AMD EPYC), summing to 25 s.", "r²SCAN+SOC single point with band energies (4 atoms, 108 k-points, with a search for the band edges over many further k-points): 6 s on 16 vCPUs (AMD EPYC).", "Together these used 4.0 vCPU-minutes."]}}